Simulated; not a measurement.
{"formula": "Sc4Co2CuGa", "space_group": "R-3m", "property": "electric field gradients and quadrupole couplings", "method": {"name": "r²SCAN", "program": "dft", "known_error": "In our tests on 74 crystals, none a known magnet or with a U, 83 quadrupole couplings lay typically 10% from the measured ones, but small ones can be far off, and in four salts with nearly degenerate d orbitals Fe's Mössbauer splittings were mostly 1.6 to 3 times too large."}, "notes": ["The gradients are for atoms at rest. Vzz is the tensor's principal value of largest size. A coupling is the size of eQVzz/h, for the isotope's tabulated quadrupole moment Q (Stone, IAEA, INDC(NDS)-0833, 2021). A site's number counts its element's sites in the structure's order.", "The gradients are those of the magnetic state, whose order, uneven filling of the orbitals or slight distortion can give a site a gradient or an asymmetry that the structure's symmetry forbids. Where it makes a site's atoms differ, the largest is given. An NQR line leaves out the hyperfine field of that order, which would split it.", "The remaining notes are on the crystal's structure and ground state.", "r²SCAN puts the magnetic metals Cr, Fe and Co too low in energy beside many of their compounds, so one that has been made can seem unstable, most of all where that element is among its competing phases.", "r²SCAN can give a metal moments that are too large, or that the real one lacks, and can choose the wrong order."], "caution": "Some of these results are doubtful; see the notes after them.", "values": {"sites": {"Sc1": {"Vzz_1e21_V_per_m2": -0.01}, "Sc2": {"Vzz_1e21_V_per_m2": -0.2, "asymmetry": 0.0, "isotope": "45Sc", "quadrupole_coupling_size_MHz": 1.04, "highest_NQR_line_MHz": 0.223}, "Co": {"Vzz_1e21_V_per_m2": -0.16, "asymmetry": 0.0, "isotope": "59Co", "quadrupole_coupling_size_MHz": 1.68, "highest_NQR_line_MHz": 0.359}, "Cu": {"Vzz_1e21_V_per_m2": 0.18, "asymmetry": 0.0, "Vzz_axis": "along c (towards a neighbouring Sc)", "isotope": "63Cu", "quadrupole_coupling_size_MHz": 0.973, "highest_NQR_line_MHz": 0.487}, "Ga": {"Vzz_1e21_V_per_m2": -0.59, "asymmetry": 0.0, "isotope": "69Ga", "quadrupole_coupling_size_MHz": 2.45, "highest_NQR_line_MHz": 1.22}}}, "structure": {"cell": {"a": 4.565, "c": 22.416}, "sites": [["Sc", "6c", 0, 0, 0.1227], ["Sc", "6c", 0, 0, 0.3732], ["Co", "6c", 0, 0, 0.2483], ["Cu", "3a", 0, 0, 0], ["Ga", "3b", 0, 0, 0.5]], "relaxed_in": "r²SCAN", "starting_structure": "a calculated one from the Alexandria database"}, "ground_state": {"method": "r²SCAN", "program": "dft", "energy_above_hull_meV_per_atom": 29, "magnetic_order": "ferromagnetic"}, "notes_on_the_results": {"notes": ["At Cu, a coarser mesh of k-points changes the gradient by 14%.", "By Löwdin's projections, Cu's d orbitals hold 9.68 electrons, and dxy + dx²−y² − (dxz + dyz)/2 − dz² is 0.00, with z along the axis of Vzz. These counts move charge from anions to cations, so they compare only between sites with like neighbours, and to about 0.03 electron. A positive imbalance makes Vzz more positive, but uneven p orbitals, which aren't counted, often outweigh it.", "At Sc1, Sc2, Co and Ga, a coarser mesh of k-points may change the gradient by up to a quarter, or by 0.04 × 10²¹ V/m² where it is small.", "At Sc1 the asymmetry comes out as 0.00, and 45Sc's coupling and highest NQR line as 0.056 and 0.012 MHz. Only Vzz is given as a value, and it shows only that the gradient is near zero, since in a metal so small a one may be mostly the k-mesh's noise."]}, "run_times": {"this_property": ["r²SCAN single point with electric field gradients, 2 runs (8 atoms, spin-polarised): 35 s (1,372 k-points) and 65 s (2,916 k-points) on 16 vCPUs (AMD EPYC).", "r²SCAN single point (8 atoms, 864 k-points, spin-polarised): 33 s on 16 vCPUs (AMD EPYC).", "Together these used 35 vCPU-minutes."]}}